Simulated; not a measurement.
{"material": "amorphous Y₀.₇Hf₀.₃O₁.₆₅ on monolayer MoSe₂", "family": "amorphous insulators on monolayer channels", "design": {"channel": "MoSe2", "host": "Y", "guest": "Hf", "share": 0.3, "nitrogen": 0}, "what": "one periodic stack of amorphous Y₀.₇Hf₀.₃O₁.₆₅ and monolayer MoSe₂, with two interfaces", "formula": "Hf13Mo12Y30H8O75Se24", "method": "A stack is periodic, with one perfect trigonal prismatic sheet of 12 formula units between the two faces of a film of the insulator. The film was melted and quenched alone by the learned potential PET-MAD, with every mass set to 25 u, and four hydrogens on each face, which extra anions balance (two H₂O in an oxide). Restraints kept it within 21 Å, the anions apart, and each hydrogen on an anion near its face. That potential, with D3's dispersion, laid the sheet on the film and set the stack's height. Then r²SCAN+rVV10 relaxed its atoms for up to about eight steps at Γ, and r²SCAN at one other k-point lined up the sheet and the film's middle by the potentials at their atoms. The insulator's edges are medians over 6 cells of the glass alone, which PET-MAD quenched and r²SCAN relaxed. They are from PBE0 with 1/ε∞ of exact exchange, in one snapshot of PET-MAD's zero-point and 300 K vibrations. The sheet is cut from the 2H crystal, as r²SCAN+rVV10 relaxes that. Its edges are the free sheet's in HSE06, each moved as spin–orbit coupling moves r²SCAN's. The code is our DFT code, but for the crystal, the spin–orbit shifts and the glass's ε∞, which are VASP's.", "check_against_measurements": {"summary": "This method failed its check, against 20 barriers for holes by photoemission on MoS₂ and WS₂ of one or more layers. A change of insulator was 1.31 eV off (root mean square), where 0.5 was allowed and predicting no change gives 1.28. The values were 1.0 eV off, and the worst, one each of TiO₂ and ZnO, 2.5 eV. Three changes of channel on silica were 0.95 eV off, against 0.57. Six conduction edges by internal photoemission were from 0.4 eV too low to 1.4 eV too high. These figures are from before hydrogen was tethered to the anions in the melt. The channel's gap, which the barrier for electrons subtracts, is unchecked, as are the density, the permittivity and the bonds.", "properties": {}}, "caveats": ["The barriers rest on the dipoles of the film's faces, which the potential and the assumed amount of hydrogen set, and the standard errors leave that out. The potential feels no long-range field, and nothing keeps a film unpolarised. So a stack's barriers are for the film's middle, between faces whose own can differ by 2 eV. An insulator that is grown on a sheet may meet it quite differently, and its screening of the sheet's gap isn't included.", "A stack has a gap if r²SCAN gives it over 0.3 eV at its one k-point. The others are averaged in, and the mean is unsound if they are the majority.", "By our own rule, a cell is partly crystallised if its cations' strongest Bragg peak is over half a perfect crystal's. Glassy ones have 0.15 to 0.4 of it, and some lie between.", "The hybrid's gaps of these glasses can miss those of real films by about 2 eV either way. Silica's is 9.9 eV against a measured 8.9 (Afanas'ev and Stesmans, 2000).", "The quick quench leaves defects in some films, such as molecules of water, or silicon with under four anions."], "this_stack": {"electron_barrier_ev": 2.887, "hole_barrier_ev": 1.207, "r2scan_gap_at_one_k_point_ev": 1.838}, "mean_of_all_stacks": {"electron_barrier_ev": 2.938, "hole_barrier_ev": 1.156, "percent_with_a_gap": 100.0}, "partly_crystallised": false, "strongest_bragg_peak_of_the_cations": 0.37, "closest_pair_across_without_hydrogen": {"atoms": "Se–O", "angstrom": 3.28}, "hydrogens_on_no_anion": 0, "oxygens_with_two_or_more_hydrogens": 0, "quench_ps": 14.7, "structure_from_learned_potential": {"lattice_angstrom": [[11.46, 0.0, 0.0], [-5.73, 9.924, 0.0], [0.0, 0.0, 24.148]], "sites_fractional": [["Mo", 0.1677, 0.6489, 0.0666], ["Se", 0.8333, 0.3148, 0.9982], ["Se", 0.8341, 0.3144, 0.1359], ["Mo", 0.3342, 0.9818, 0.0669], ["Se", 0.9999, 0.6476, 0.9984], ["Se", 0.001, 0.6489, 0.1349], ["Mo", 0.1655, 0.1466, 0.0673], ["Se", 0.8326, 0.8142, 0.9985], ["Se", 0.8346, 0.816, 0.1355], ["Mo", 0.3333, 0.481, 0.0676], ["Se", 0.0004, 0.1484, 0.9983], ["Se", 0.9997, 0.1485, 0.1357], ["Mo", 0.4995, 0.8146, 0.0668], ["Se", 0.1673, 0.4815, 0.9986], ["Se", 0.1664, 0.4817, 0.1356], ["Mo", 0.5012, 0.3135, 0.069], ["Se", 0.1675, 0.9814, 0.9976], ["Se", 0.1667, 0.9812, 0.1353], ["Mo", 0.6671, 0.6484, 0.0678], ["Se", 0.3353, 0.3125, 0.0011], ["Se", 0.332, 0.3138, 0.1362], ["Mo", 0.8337, 0.9819, 0.067], ["Se", 0.4998, 0.6463, 0.9987], ["Se", 0.4997, 0.6487, 0.1359], ["Mo", 0.6669, 0.1483, 0.0673], ["Se", 0.334, 0.8157, 0.9976], ["Se", 0.3332, 0.8145, 0.1351], ["Mo", 0.8341, 0.4807, 0.0677], ["Se", 0.501, 0.1492, 0.9988], ["Se", 0.5004, 0.1467, 0.1366], ["Mo", 0.0005, 0.8154, 0.0665], ["Se", 0.6666, 0.4802, 0.0009], ["Se", 0.6676, 0.4822, 0.1371], ["Mo", 0.9999, 0.3147, 0.0669], ["Se", 0.6662, 0.9813, 0.9988], ["Se", 0.6665, 0.981, 0.1354], ["O", 0.9299, 0.6421, 0.3765], ["Hf", 0.5177, 0.8933, 0.8248], ["O", 0.9453, 0.0678, 0.668], ["O", 0.1439, 0.5872, 0.3187], ["Y", 0.2555, 0.8129, 0.311], ["O", 0.0283, 0.4387, 0.8301], ["O", 0.3482, 0.0112, 0.7381], ["Y", 0.8446, 0.2298, 0.8071], ["O", 0.9753, 0.2875, 0.3071], ["Y", 0.4989, 0.5526, 0.8485], ["Y", 0.1921, 0.8402, 0.5675], ["O", 0.8018, 0.2386, 0.3911], ["Hf", 0.0615, 0.2591, 0.701], ["O", 0.5573, 0.1863, 0.4168], ["O", 0.5362, 0.878, 0.6562], ["Y", 0.8933, 0.5152, 0.5556], ["O", 0.4383, 0.2212, 0.3144], ["O", 0.583, 0.7951, 0.5486], ["Hf", 0.7306, 0.8627, 0.4903], ["O", 0.7474, 0.7755, 0.6442], ["O", 0.6945, 0.0273, 0.4867], ["O", 0.8544, 0.8473, 0.4227], ["O", 0.446, 0.0336, 0.8393], ["O", 0.0277, 0.0464, 0.3252], ["Y", 0.0903, 0.0497, 0.4938], ["O", 0.6741, 0.158, 0.6277], ["Hf", 0.9381, 0.9042, 0.6188], ["O", 0.1161, 0.6142, 0.5342], ["Y", 0.5782, 0.4334, 0.3223], ["O", 0.7157, 0.6778, 0.5034], ["O", 0.6286, 0.0711, 0.7618], ["O", 0.8154, 0.5398, 0.7129], ["O", 0.7118, 0.0511, 0.8614], ["O", 0.9306, 0.7327, 0.7905], ["Y", 0.3663, 0.0102, 0.4466], ["O", 0.8938, 0.9522, 0.5439], ["O", 0.2817, 0.1515, 0.4375], ["O", 0.6174, 0.5758, 0.7661], ["O", 0.2866, 0.4883, 0.4552], ["Y", 0.2187, 0.2365, 0.8169], ["O", 0.3744, 0.8703, 0.519], ["Y", 0.8939, 0.1085, 0.3649], ["O", 0.5433, 0.1447, 0.5219], ["Y", 0.5873, 0.1462, 0.331], ["O", 0.5631, 0.7609, 0.439], ["O", 0.4184, 0.6685, 0.3279], ["Y", 0.5587, 0.9748, 0.5685], ["O", 0.0069, 0.1757, 0.7851], ["Y", 0.9448, 0.936, 0.769], ["O", 0.5501, 0.7541, 0.8561], ["O", 0.3046, 0.5514, 0.5748], ["Hf", 0.3105, 0.3773, 0.5849], ["O", 0.8811, 0.2546, 0.7162], ["O", 0.4742, 0.4298, 0.538], ["O", 0.8774, 0.5821, 0.4761], ["O", 0.3509, 0.4829, 0.7808], ["Hf", 0.5248, 0.1793, 0.7796], ["Y", 0.3822, 0.6848, 0.5002], ["O", 0.5465, 0.2669, 0.7008], ["O", 0.0775, 0.8022, 0.2641], ["O", 0.2222, 0.7295, 0.6431], ["Hf", 0.3688, 0.8674, 0.6931], ["O", 0.6853, 0.9737, 0.3408], ["O", 0.1806, 0.9146, 0.3649], ["Y", 0.2408, 0.1538, 0.3482], ["Hf", 0.7691, 0.5511, 0.7909], ["O", 0.3146, 0.7696, 0.8464], ["Y", 0.4421, 0.3898, 0.7177], ["O", 0.3623, 0.264, 0.6307], ["Y", 0.3914, 0.3724, 0.4519], ["O", 0.4345, 0.9461, 0.372], ["Y", 0.7348, 0.0407, 0.6891], ["O", 0.6875, 0.541, 0.8699], ["O", 0.5942, 0.4763, 0.4101], ["O", 0.7339, 0.6729, 0.3287], ["O", 0.4307, 0.2824, 0.8009], ["O", 0.9647, 0.7354, 0.6031], ["O", 0.7413, 0.8955, 0.7494], ["O", 0.7249, 0.3423, 0.7938], ["O", 0.8664, 0.3301, 0.5126], ["O", 0.4797, 0.5355, 0.6511], ["Hf", 0.5179, 0.8294, 0.3729], ["O", 0.4391, 0.7805, 0.7518], ["Y", 0.0639, 0.3454, 0.4845], ["O", 0.2925, 0.3964, 0.8838], ["Y", 0.5818, 0.721, 0.7075], ["Y", 0.7689, 0.3484, 0.6802], ["Y", 0.231, 0.8959, 0.8163], ["O", 0.9674, 0.4895, 0.6375], ["O", 0.6994, 0.4369, 0.6019], ["Hf", 0.708, 0.2015, 0.4659], ["O", 0.2998, 0.3738, 0.3615], ["Y", 0.9244, 0.4404, 0.3432], ["O", 0.1203, 0.3302, 0.6214], ["Y", 0.2443, 0.0728, 0.672], ["Hf", 0.2502, 0.5309, 0.3717], ["O", 0.0617, 0.4677, 0.4149], ["Y", 0.2362, 0.594, 0.7875], ["Y", 0.9704, 0.8365, 0.3346], ["O", 0.0413, 0.9026, 0.6951], ["O", 0.3713, 0.9957, 0.6269], ["O", 0.443, 0.969, 0.2668], ["O", 0.9983, 0.1538, 0.4452], ["Y", 0.642, 0.5995, 0.5862], ["Y", 0.0873, 0.678, 0.4424], ["O", 0.1882, 0.7476, 0.7467], ["O", 0.1381, 0.007, 0.5884], ["O", 0.1494, 0.8828, 0.4839], ["Hf", 0.7735, 0.6384, 0.4291], ["O", 0.2021, 0.2665, 0.5216], ["O", 0.2984, 0.712, 0.4158], ["O", 0.219, 0.2291, 0.7219], ["Y", 0.5269, 0.233, 0.5978], ["O", 0.72, 0.3711, 0.3097], ["O", 0.1578, 0.4766, 0.7073], ["O", 0.131, 0.0194, 0.8219], ["Hf", 0.1564, 0.5298, 0.6276], ["Y", 0.0114, 0.6941, 0.6923], ["H", 0.043, 0.7577, 0.2291], ["H", 0.6826, 0.7187, 0.3271], ["H", 0.4524, 0.9785, 0.2272], ["H", 0.0301, 0.2973, 0.2757], ["H", 0.0341, 0.4626, 0.8687], ["H", 0.2702, 0.3826, 0.9226], ["H", 0.7091, 0.5212, 0.906], ["H", 0.7334, 0.0251, 0.8962]]}, "structure_after_r2scan": {"lattice_angstrom": [[11.46, 0.0, 0.0], [-5.73, 9.924, 0.0], [0.0, 0.0, 24.148]], "sites_fractional": [["Mo", 0.205, 0.6234, 0.0778], ["Se", 0.8717, 0.2893, 0.0085], ["Se", 0.8705, 0.2888, 0.1465], ["Mo", 0.3712, 0.956, 0.0772], ["Se", 0.0381, 0.6231, 0.0088], ["Se", 0.0373, 0.6221, 0.1462], ["Mo", 0.2045, 0.1223, 0.0776], ["Se", 0.8713, 0.7896, 0.0086], ["Se", 0.871, 0.7894, 0.1466], ["Mo", 0.3709, 0.4553, 0.0778], ["Se", 0.0376, 0.1228, 0.0089], ["Se", 0.0375, 0.1222, 0.1467], ["Mo", 0.5373, 0.7891, 0.0774], ["Se", 0.2036, 0.4564, 0.0096], ["Se", 0.2046, 0.4561, 0.1469], ["Mo", 0.538, 0.2896, 0.0774], ["Se", 0.2043, 0.9559, 0.0084], ["Se", 0.205, 0.9566, 0.1465], ["Mo", 0.7047, 0.623, 0.0773], ["Se", 0.3713, 0.2883, 0.0091], ["Se", 0.3712, 0.2888, 0.1467], ["Mo", 0.8706, 0.9557, 0.0776], ["Se", 0.5371, 0.6219, 0.0084], ["Se", 0.5379, 0.6225, 0.1463], ["Mo", 0.7049, 0.1224, 0.0771], ["Se", 0.371, 0.7893, 0.0083], ["Se", 0.3713, 0.7897, 0.1465], ["Mo", 0.8711, 0.4555, 0.0775], ["Se", 0.538, 0.1227, 0.0081], ["Se", 0.5393, 0.124, 0.1454], ["Mo", 0.0379, 0.7899, 0.0776], ["Se", 0.7048, 0.456, 0.0088], ["Se", 0.7044, 0.4563, 0.1464], ["Mo", 0.0374, 0.2891, 0.078], ["Se", 0.7041, 0.9552, 0.0084], ["Se", 0.7038, 0.9558, 0.1464], ["O", 0.9354, 0.6587, 0.3758], ["Hf", 0.5011, 0.8969, 0.8216], ["O", 0.9347, 0.074, 0.6671], ["O", 0.1309, 0.5845, 0.3136], ["Y", 0.2646, 0.8153, 0.3158], ["O", 0.0132, 0.4458, 0.8257], ["O", 0.3354, 0.0161, 0.7343], ["Y", 0.8288, 0.2324, 0.8037], ["O", 0.9522, 0.2899, 0.2982], ["Y", 0.4844, 0.5576, 0.8471], ["Y", 0.1776, 0.848, 0.5647], ["O", 0.7729, 0.2291, 0.3812], ["Hf", 0.0507, 0.2701, 0.6979], ["O", 0.5381, 0.2055, 0.4139], ["O", 0.5225, 0.8853, 0.6532], ["Y", 0.8715, 0.511, 0.5524], ["O", 0.4354, 0.2531, 0.3064], ["O", 0.5739, 0.8032, 0.5458], ["Hf", 0.7234, 0.8719, 0.4881], ["O", 0.7367, 0.7866, 0.6419], ["O", 0.6772, 0.0285, 0.4792], ["O", 0.8636, 0.8651, 0.4265], ["O", 0.4306, 0.0376, 0.8354], ["O", 0.0315, 0.0583, 0.3221], ["Y", 0.0755, 0.0535, 0.4876], ["O", 0.6607, 0.1653, 0.6241], ["Hf", 0.9276, 0.9133, 0.6155], ["O", 0.0961, 0.6065, 0.5342], ["Y", 0.5713, 0.4661, 0.3199], ["O", 0.7093, 0.6879, 0.5016], ["O", 0.6173, 0.0803, 0.7585], ["O", 0.7971, 0.546, 0.7102], ["O", 0.6939, 0.0547, 0.8602], ["O", 0.9128, 0.7405, 0.7878], ["Y", 0.352, 0.0126, 0.4411], ["O", 0.8829, 0.9668, 0.5419], ["O", 0.2703, 0.161, 0.4345], ["O", 0.6002, 0.5832, 0.7643], ["O", 0.2747, 0.4972, 0.4519], ["Y", 0.2068, 0.2447, 0.8152], ["O", 0.3582, 0.8712, 0.5163], ["Y", 0.8909, 0.1168, 0.3582], ["O", 0.531, 0.1478, 0.5177], ["Y", 0.5722, 0.1758, 0.3281], ["O", 0.5544, 0.759, 0.4361], ["O", 0.4014, 0.6903, 0.3238], ["Y", 0.5442, 0.9802, 0.565], ["O", 0.9956, 0.1865, 0.7826], ["Y", 0.9332, 0.948, 0.7635], ["O", 0.5329, 0.7594, 0.8559], ["O", 0.2948, 0.5604, 0.5715], ["Hf", 0.2968, 0.3843, 0.5813], ["O", 0.868, 0.2612, 0.7129], ["O", 0.4617, 0.4422, 0.5346], ["O", 0.8616, 0.5821, 0.4733], ["O", 0.3278, 0.4812, 0.7833], ["Hf", 0.5106, 0.1847, 0.7763], ["Y", 0.3754, 0.6925, 0.4964], ["O", 0.5293, 0.2701, 0.6973], ["O", 0.0858, 0.8031, 0.2653], ["O", 0.207, 0.735, 0.6388], ["Hf", 0.3535, 0.8724, 0.6889], ["O", 0.7088, 0.9349, 0.3355], ["O", 0.2005, 0.9416, 0.3618], ["Y", 0.2412, 0.1716, 0.3448], ["Hf", 0.7533, 0.5592, 0.7878], ["O", 0.2974, 0.7739, 0.8422], ["Y", 0.4281, 0.3955, 0.7146], ["O", 0.3493, 0.2715, 0.6269], ["Y", 0.3833, 0.3825, 0.4493], ["O", 0.462, 0.9649, 0.3728], ["Y", 0.7227, 0.0483, 0.6852], ["O", 0.6696, 0.5372, 0.869], ["O", 0.5871, 0.4976, 0.4073], ["O", 0.7427, 0.7002, 0.3304], ["O", 0.417, 0.288, 0.797], ["O", 0.949, 0.7414, 0.599], ["O", 0.727, 0.9061, 0.7478], ["O", 0.7103, 0.3488, 0.7911], ["O", 0.8474, 0.3303, 0.5051], ["O", 0.4684, 0.5443, 0.6494], ["Hf", 0.533, 0.8404, 0.3686], ["O", 0.424, 0.7852, 0.7485], ["Y", 0.0519, 0.3505, 0.4823], ["O", 0.3007, 0.3853, 0.8892], ["Y", 0.5705, 0.7302, 0.7043], ["Y", 0.7531, 0.3539, 0.6781], ["Y", 0.2133, 0.9003, 0.8108], ["O", 0.9501, 0.4953, 0.6352], ["O", 0.6822, 0.4414, 0.5993], ["Hf", 0.6893, 0.2027, 0.4591], ["O", 0.3006, 0.3935, 0.3574], ["Y", 0.9142, 0.448, 0.3395], ["O", 0.105, 0.3368, 0.6168], ["Y", 0.2323, 0.0806, 0.6691], ["Hf", 0.2399, 0.5406, 0.3691], ["O", 0.0481, 0.4686, 0.411], ["Y", 0.22, 0.5994, 0.7829], ["Y", 0.9821, 0.85, 0.3332], ["O", 0.0308, 0.9086, 0.6911], ["O", 0.3577, 0.0011, 0.6231], ["O", 0.4348, 0.9883, 0.2685], ["O", 0.9893, 0.1654, 0.4393], ["Y", 0.6304, 0.6092, 0.5837], ["Y", 0.0744, 0.6764, 0.444], ["O", 0.1718, 0.7529, 0.7421], ["O", 0.1264, 0.0134, 0.5849], ["O", 0.1366, 0.8866, 0.48], ["Hf", 0.7709, 0.6543, 0.4271], ["O", 0.1902, 0.2735, 0.5178], ["O", 0.2785, 0.7216, 0.4114], ["O", 0.2059, 0.2369, 0.7187], ["Y", 0.5125, 0.2376, 0.5941], ["O", 0.7132, 0.4003, 0.3092], ["O", 0.1468, 0.485, 0.7021], ["O", 0.1179, 0.0272, 0.8165], ["Hf", 0.1401, 0.5364, 0.6208], ["Y", 0.9945, 0.6973, 0.6873], ["H", 0.0413, 0.7236, 0.2427], ["H", 0.7181, 0.7709, 0.3286], ["H", 0.4186, 0.0098, 0.2318], ["H", 0.0214, 0.3167, 0.2706], ["H", 0.0104, 0.4838, 0.861], ["H", 0.2779, 0.3702, 0.9277], ["H", 0.6654, 0.474, 0.8962], ["H", 0.7196, 0.0147, 0.8893]]}, "definitions": "The barrier for holes is the channel's valence edge less the insulator's, and that for electrons is the insulator's conduction edge less the channel's. By our own rule, the glass's valence edge passes over one filled level for every 20 anions, which in oxides usually puts it 0.2 to 0.7 eV under the highest, and with nitrogen can put it further. Its conduction edge passes over up to as many empty levels that are spread over fewer than ten atoms.", "run_times": ["r²SCAN and HSE06 on the channel in our DFT code, 2 runs (3 to 12 atoms): 10 to 58 s each on 16 vCPUs (AMD EPYC).", "melt, quench and vibrations of the glass with PET-MAD, 6 runs (98 atoms): 1,055 to 2,148 s each on 4 vCPUs (AMD EPYC, Intel Xeon).", "r²SCAN relaxation of the glass in our DFT code, 6 runs (98 atoms): 150 to 453 s each on 16 vCPUs (AMD EPYC, Intel Xeon).", "levels of the glass in our DFT code, once with HSE06 and twice with dielectric-dependent PBE0, 6 runs (98 atoms): 297 to 705 s each on 16 vCPUs (AMD EPYC, Intel Xeon).", "melt and quench of the film with PET-MAD, 16 runs (126 atoms): 687 to 2,467 s each on 4 vCPUs (AMD EPYC, Intel Xeon).", "relaxation of the sheet on the film with PET-MAD and D3, 16 runs (162 atoms): 299 to 613 s each on 4 vCPUs (AMD EPYC, Intel Xeon).", "r²SCAN+rVV10 relaxation of the stack in our DFT code, 16 runs (162 atoms): 86 to 252 s each on 16 vCPUs (AMD EPYC, Intel Xeon)."]}